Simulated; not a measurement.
{"formula": "Sc3Ru", "space_group": "Immm", "property": "orbital make-up of the electronic states", "method": {"name": "r²SCAN, with Löwdin's projections of the states", "program": "our DFT code", "known_error": "In our tests on 61 crystals, our DFT code and VASP agreed within 0.05 eV on a centre and 1 point on a share nine times in ten, but another choice of orbitals often changes a share by 10 to 60% of itself, and typically moves a centre by 0.1 eV, or by 0.3 for an early metal's d and 0.7 for a metal's p."}, "notes": ["Our DFT code projects the states on free atoms' orbitals, made orthogonal by Löwdin's method, and our own script averages over energy, so counts and shares are approximate.", "A shell's centre is the mean energy of the middle 80% of its filled states, over all its element's atoms, and its marks are the means around their 10% and 90% points. Its count includes its share of the bonds, so a formally empty shell has one too.", "Energies are from the Fermi level, and states are counted down to −12 eV, or −17 for Sc 3d. A shell may have gaps between its marks, so its centre is a mean and needn't be a level. Weight in a distant band can pull a mark far out, and the centre too.", "Densities of states are of both spins, and are converged to about 5%, except beside narrow peaks and in dips. Those at the Fermi level are averaged over about 0.1 eV, so beside a steep edge they take in its tail.", "The rest of the states lies in shells that aren't named, such as most elements' outer s, or in no orbital, as between the atoms. Most metals' empty p shells aren't projected on, so their neighbours' counts and shares take in part of that weight.", "The d shell of Sc is wide enough to take in part of the neighbours' states, so its weight in the filled states and at the Fermi level can be too high."], "caution": "The crystal's structure or ground state is in some doubt; see the notes after the results.", "values": {"filled_shells": {"Sc 3d": {"electrons_per_atom": 1.8, "centre_eV": -1.33, "lower_mark_eV": -2.8, "upper_mark_eV": -0.2}, "Ru 4d": {"electrons_per_atom": 7.6, "centre_eV": -2.06, "lower_mark_eV": -2.9, "upper_mark_eV": -1.2}}, "states_at_the_fermi_level_per_eV_per_atom": 0.83, "mean_states_per_eV_per_atom_in_ranges_from_the_fermi_level": {"−1.5 to 0 eV": 0.92, "−0.3 to 0 eV": 0.86, "0 to 0.3 eV": 0.8, "0 to 1.5 eV": 0.84}, "shares_at_the_fermi_level_percent": {"Sc 3d": 77, "Ru 4d": 5, "the rest": 18}, "states_at_the_fermi_level_per_eV_per_atom_of_its_element": {"Sc 3d": 0.86, "Ru 4d": 0.18}}, "structure": {"cell": {"a": 3.337, "b": 4.889, "c": 9.985}, "sites": [["Sc", "2a", 0, 0, 0], ["Sc", "4j", 0.5, 0, 0.2973], ["Ru", "2c", 0.5, 0.5, 0]], "relaxed_in": "r²SCAN", "starting_structure": "a calculated one from the Alexandria database"}, "ground_state": {"method": "r²SCAN", "program": "our DFT code", "energy_above_hull_meV_per_atom": 34, "magnetic_order": "none"}, "notes_on_the_results": {"notes": ["Within 1.5 eV of the Fermi level the density of states, per eV and atom and averaged over about 0.1 eV, is highest (1.36) at +1.35 eV. Within 1.5 eV of the Fermi level it is lowest (0.40) at +0.85 eV.", "The remaining notes are on the crystal's structure and ground state.", "Another structure of this formula, one built by analogy with a form of Lu₃Ru, in space group Pnma, lies 22 meV per atom below the crystal."]}, "run_times": {"this_property": ["Our DFT code, r²SCAN single point with density of states (4 atoms, 11×11×11 k-mesh, 21×21×21 k-mesh for the density of states): 13 s on 16 vCPUs (AMD EPYC)."]}}